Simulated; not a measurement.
{"series": "Ions by the loss of L from MnCp(CO)L (L neutral), in the gas", "what_changes": "the ligand L", "about": "These values are gathered from the members' own records, and the series may have further members that aren't given here. A pair of members is compared in the methods that have both. The methods disagree on it if two put it in opposite orders, each by more than any stated margin, and it's otherwise too close to tell if one is within that margin. Signs are counted likewise. A percentage is null where the mean size is within the margin. Agreement between methods doesn't show that they're right.", "quantities": [{"quantity": "the threshold at 0 K of dissociative ionisation, in eV", "methods_and_checks": ["A threshold is the least energy that an electron has to bring for the parts at rest, with no barrier or resonance calculated, and a negative one means that the step gives out energy. Single points in PySCF, in a triple-zeta basis with diffuse functions (quadruple zeta for CCSD(T)), on ωB97X-D3(BJ) structures, with a shared spin–orbit shift and, unless the value is vertical, zero-point energy. A member may never have been made. Each ion has the lowest form that any start reached. Other isomers weren't searched for, and may lie lower. The check that follows covers only the members that are marked as within it. On 16 measured thresholds of dissociative ionisation (of halomethanes, three hydrides and three carbonyls), ωB97M-V is off by a mean of 0.25 eV (2.1%), which passes the limit of 3% that was set beforehand, as do its trends."], "members": [{"member": "e⁻ + MnCp(C2Me2)(CO) → MnCp(CO)⁺ + MeC≡CMe + 2 e⁻ (L = C2Me2, 2-butyne)", "note": "The methods disagree on the spin of MnCp(C2Me2)(CO): the singlet is lower in r²SCAN-D4 and B2GP-PLYP-D3(BJ), by up to 0.58 eV. The relaxed MnCp(C2Me2)(CO) is taken as the triplet in every method. In the reference determinant of B2GP-PLYP-D3(BJ), MnCp(C2Me2)(CO) is a mixture of spins (⟨S²⟩ is 2.68, against 2.00 for a pure triplet), which makes B2GP-PLYP-D3(BJ) less sure.", "ωB97M-V": 7.05, "PBE0-D3(BJ)": 7.23, "r²SCAN-D4": 7.95, "B2GP-PLYP-D3(BJ)": 7.15}, {"member": "e⁻ + MnCp(CO)(N2) → MnCp(CO)⁺ + N2 + 2 e⁻ (L = N2, dinitrogen)", "note": "The methods disagree on the spin of MnCp(CO)(N2): the singlet is lower in B2GP-PLYP-D3(BJ), by up to 0.18 eV. The relaxed MnCp(CO)(N2) is taken as the triplet in every method. In the reference determinant of B2GP-PLYP-D3(BJ), MnCp(CO)(N2) is a mixture of spins (⟨S²⟩ is 2.50, against 2.00 for a pure triplet), which makes B2GP-PLYP-D3(BJ) less sure.", "ωB97M-V": 6.25, "PBE0-D3(BJ)": 6.43, "r²SCAN-D4": 7.22, "B2GP-PLYP-D3(BJ)": 6.26}, {"member": "e⁻ + MnCp(CO)(CNMe) → MnCp(CO)⁺ + CNMe + 2 e⁻ (L = CNMe, methyl isocyanide)", "note": "The methods disagree on the spin of MnCp(CO)(CNMe): the singlet is lower in B2GP-PLYP-D3(BJ), by up to 0.10 eV. The relaxed MnCp(CO)(CNMe) is taken as the triplet in every method. In the reference determinant of B2GP-PLYP-D3(BJ), MnCp(CO)(CNMe) is a mixture of spins (⟨S²⟩ is 2.58, against 2.00 for a pure triplet), which makes B2GP-PLYP-D3(BJ) less sure.", "ωB97M-V": 7.14, "PBE0-D3(BJ)": 7.34, "r²SCAN-D4": 8.11, "B2GP-PLYP-D3(BJ)": 7.11}, {"member": "e⁻ + MnCp(CO)(PF3) → MnCp(CO)⁺ + PF3 + 2 e⁻ (L = PF3, trifluorophosphine)", "note": "The methods disagree on the spin of MnCp(CO)(PF3): the singlet is lower in B2GP-PLYP-D3(BJ), by up to 0.20 eV. The relaxed MnCp(CO)(PF3) is taken as the triplet in every method. In the reference determinant of B2GP-PLYP-D3(BJ), MnCp(CO)(PF3) is a mixture of spins (⟨S²⟩ is 2.24, against 2.00 for a pure triplet), which makes B2GP-PLYP-D3(BJ) less sure.", "ωB97M-V": 6.95, "PBE0-D3(BJ)": 7.07, "r²SCAN-D4": 7.83, "B2GP-PLYP-D3(BJ)": 7.4}, {"member": "e⁻ + MnCp(CO)(PH3) → MnCp(CO)⁺ + PH3 + 2 e⁻ (L = PH3, phosphine)", "note": "The methods disagree on the spin of MnCp(CO)(PH3): the singlet is lower in B2GP-PLYP-D3(BJ), by up to 0.07 eV. The relaxed MnCp(CO)(PH3) is taken as the triplet in every method. In the reference determinant of B2GP-PLYP-D3(BJ), MnCp(CO)(PH3) is a mixture of spins (⟨S²⟩ is 2.55, against 2.00 for a pure triplet), which makes B2GP-PLYP-D3(BJ) less sure.", "ωB97M-V": 6.69, "PBE0-D3(BJ)": 6.8, "r²SCAN-D4": 7.47, "B2GP-PLYP-D3(BJ)": 6.64}, {"member": "e⁻ + MnCp(CO)(NH3) → MnCp(CO)⁺ + NH3 + 2 e⁻ (L = NH3, ammine)", "note": "The methods disagree on the spin of MnCp(CO)(NH3): the singlet is lower in B2GP-PLYP-D3(BJ), by up to 0.38 eV. The relaxed MnCp(CO)(NH3) is taken as the triplet in every method. The quintet of MnCp(CO)(NH3) lies too close to its triplet to be sure of its spin. Its own record has more doubts.", "ωB97M-V": 6.63, "PBE0-D3(BJ)": 6.64, "r²SCAN-D4": 7.24, "B2GP-PLYP-D3(BJ)": 6.3}, {"member": "e⁻ + MnCp(CO)(NCMe) → MnCp(CO)⁺ + MeCN + 2 e⁻ (L = NCMe, acetonitrile)", "note": "MnCp(CO)(NCMe) has 1 further Mn–C contact at a bonding distance (2.03 Å). The methods disagree on the spin of MnCp(CO)(NCMe): the singlet is lower in B2GP-PLYP-D3(BJ), by up to 0.51 eV. The relaxed MnCp(CO)(NCMe) is taken as the triplet in every method. In the reference determinant of B2GP-PLYP-D3(BJ), MnCp(CO)(NCMe) is a mixture of spins (⟨S²⟩ is 2.78, against 2.00 for a pure triplet), which makes B2GP-PLYP-D3(BJ) less sure.", "ωB97M-V": 6.68, "PBE0-D3(BJ)": 6.88, "r²SCAN-D4": 7.64, "B2GP-PLYP-D3(BJ)": 6.65}, {"member": "e⁻ + MnCp(CO)(OH2) → MnCp(CO)⁺ + H2O + 2 e⁻ (L = OH2, aqua)", "note": "The methods disagree on the spin of MnCp(CO)(OH2): the triplet is lower in r²SCAN-D4, by up to 0.25 eV. The relaxed MnCp(CO)(OH2) is taken as the quintet in every method. In the reference determinant of B2GP-PLYP-D3(BJ), MnCp(CO)(OH2) is a mixture of spins (⟨S²⟩ is 6.77, against 6.00 for a pure quintet), which makes B2GP-PLYP-D3(BJ) less sure.", "ωB97M-V": 6.4, "PBE0-D3(BJ)": 6.44, "r²SCAN-D4": 6.66, "B2GP-PLYP-D3(BJ)": 6.14}, {"member": "e⁻ + MnCp(CO)(SMe2) → MnCp(CO)⁺ + Me2S + 2 e⁻ (L = SMe2, dimethyl sulfide)", "note": "In the reference determinant of B2GP-PLYP-D3(BJ), MnCp(CO)(SMe2) is a mixture of spins (⟨S²⟩ is 2.57, against 2.00 for a pure triplet), which makes B2GP-PLYP-D3(BJ) less sure.", "ωB97M-V": 6.77, "PBE0-D3(BJ)": 6.85, "r²SCAN-D4": 7.51, "B2GP-PLYP-D3(BJ)": 6.63}], "agreement": {"margin": 0.05, "all methods": {"on_each_member's_sign": {"agree": 9, "disagree": 0}, "on_each_pair's_order": {"agree": 27, "disagree": 4, "too_close_to_tell": 5}}, "PBE0-D3(BJ) against ωB97M-V": {"on_each_member's_sign": {"agree": 9, "disagree": 0}, "on_each_pair's_order": {"agree": 31, "disagree": 0, "too_close_to_tell": 5}, "mean_difference": 0.124, "mean_absolute_difference_as_percent_of_the_mean_size": 1.8, "mean_absolute_difference_in_changes_between_members_as_percent_of_their_mean_size": 24.2}, "r²SCAN-D4 against ωB97M-V": {"on_each_member's_sign": {"agree": 9, "disagree": 0}, "on_each_pair's_order": {"agree": 30, "disagree": 2, "too_close_to_tell": 4}, "mean_difference": 0.786, "mean_absolute_difference_as_percent_of_the_mean_size": 11.7, "mean_absolute_difference_in_changes_between_members_as_percent_of_their_mean_size": 71.8}, "B2GP-PLYP-D3(BJ) against ωB97M-V": {"on_each_member's_sign": {"agree": 9, "disagree": 0}, "on_each_pair's_order": {"agree": 27, "disagree": 3, "too_close_to_tell": 6}, "mean_difference": -0.0311, "mean_absolute_difference_as_percent_of_the_mean_size": 2.3, "mean_absolute_difference_in_changes_between_members_as_percent_of_their_mean_size": 72.4}}}, {"quantity": "the threshold at 0 K of dissociative attachment, with the electron on what remains, in eV", "methods_and_checks": ["A threshold is the least energy that an electron has to bring for the parts at rest, with no barrier or resonance calculated, and a negative one means that the step gives out energy. Single points in PySCF, in a triple-zeta basis with diffuse functions (quadruple zeta for CCSD(T)), on ωB97X-D3(BJ) structures, with a shared spin–orbit shift and, unless the value is vertical, zero-point energy. A member may never have been made. Each ion has the lowest form that any start reached. Other isomers weren't searched for, and may lie lower. Thresholds of attachment aren't checked against measurements."], "members": [{"member": "e⁻ + MnCp(C2Me2)(CO) → MnCp(CO)⁻ + MeC≡CMe (L = C2Me2, 2-butyne)", "note": "The methods disagree on the spin of MnCp(C2Me2)(CO): the singlet is lower in r²SCAN-D4 and B2GP-PLYP-D3(BJ), by up to 0.58 eV. The relaxed MnCp(C2Me2)(CO) is taken as the triplet in every method. In the reference determinant of B2GP-PLYP-D3(BJ), MnCp(C2Me2)(CO) is a mixture of spins (⟨S²⟩ is 2.68, against 2.00 for a pure triplet), which makes B2GP-PLYP-D3(BJ) less sure. Its own record has more doubts.", "ωB97M-V": 0.45, "PBE0-D3(BJ)": 0.43, "r²SCAN-D4": 0.65, "B2GP-PLYP-D3(BJ)": 0.84}, {"member": "e⁻ + MnCp(CO)(N2) → MnCp(CO)⁻ + N2 (L = N2, dinitrogen)", "note": "The methods disagree on the spin of MnCp(CO)(N2): the singlet is lower in B2GP-PLYP-D3(BJ), by up to 0.18 eV. The relaxed MnCp(CO)(N2) is taken as the triplet in every method. In the reference determinant of B2GP-PLYP-D3(BJ), MnCp(CO)(N2) is a mixture of spins (⟨S²⟩ is 2.50, against 2.00 for a pure triplet), which makes B2GP-PLYP-D3(BJ) less sure. Its own record has more doubts.", "ωB97M-V": -0.35, "PBE0-D3(BJ)": -0.37, "r²SCAN-D4": -0.08, "B2GP-PLYP-D3(BJ)": -0.04}, {"member": "e⁻ + MnCp(CO)(CNMe) → MnCp(CO)⁻ + CNMe (L = CNMe, methyl isocyanide)", "note": "The methods disagree on the spin of MnCp(CO)(CNMe): the singlet is lower in B2GP-PLYP-D3(BJ), by up to 0.10 eV. The relaxed MnCp(CO)(CNMe) is taken as the triplet in every method. In the reference determinant of B2GP-PLYP-D3(BJ), MnCp(CO)(CNMe) is a mixture of spins (⟨S²⟩ is 2.58, against 2.00 for a pure triplet), which makes B2GP-PLYP-D3(BJ) less sure. Its own record has more doubts.", "ωB97M-V": 0.54, "PBE0-D3(BJ)": 0.54, "r²SCAN-D4": 0.8, "B2GP-PLYP-D3(BJ)": 0.8}, {"member": "e⁻ + MnCp(CO)(PF3) → MnCp(CO)⁻ + PF3 (L = PF3, trifluorophosphine)", "note": "The methods disagree on the spin of MnCp(CO)(PF3): the singlet is lower in B2GP-PLYP-D3(BJ), by up to 0.20 eV. The relaxed MnCp(CO)(PF3) is taken as the triplet in every method. In the reference determinant of B2GP-PLYP-D3(BJ), MnCp(CO)(PF3) is a mixture of spins (⟨S²⟩ is 2.24, against 2.00 for a pure triplet), which makes B2GP-PLYP-D3(BJ) less sure. Its own record has more doubts.", "ωB97M-V": 0.35, "PBE0-D3(BJ)": 0.27, "r²SCAN-D4": 0.53, "B2GP-PLYP-D3(BJ)": 1.1}, {"member": "e⁻ + MnCp(CO)(PH3) → MnCp(CO)⁻ + PH3 (L = PH3, phosphine)", "note": "The methods disagree on the spin of MnCp(CO)(PH3): the singlet is lower in B2GP-PLYP-D3(BJ), by up to 0.07 eV. The relaxed MnCp(CO)(PH3) is taken as the triplet in every method. In the reference determinant of B2GP-PLYP-D3(BJ), MnCp(CO)(PH3) is a mixture of spins (⟨S²⟩ is 2.55, against 2.00 for a pure triplet), which makes B2GP-PLYP-D3(BJ) less sure. Its own record has more doubts.", "ωB97M-V": 0.08, "PBE0-D3(BJ)": 0.0, "r²SCAN-D4": 0.17, "B2GP-PLYP-D3(BJ)": 0.33}, {"member": "e⁻ + MnCp(CO)(NH3) → MnCp(CO)⁻ + NH3 (L = NH3, ammine)", "note": "The methods disagree on the spin of MnCp(CO)(NH3): the singlet is lower in B2GP-PLYP-D3(BJ), by up to 0.38 eV. The relaxed MnCp(CO)(NH3) is taken as the triplet in every method. The quintet of MnCp(CO)(NH3) lies too close to its triplet to be sure of its spin. Its own record has more doubts.", "ωB97M-V": 0.03, "PBE0-D3(BJ)": -0.16, "r²SCAN-D4": -0.06, "B2GP-PLYP-D3(BJ)": 0.0}, {"member": "e⁻ + MnCp(CO)(NCMe) → MnCp(CO)⁻ + MeCN (L = NCMe, acetonitrile)", "note": "MnCp(CO)(NCMe) has 1 further Mn–C contact at a bonding distance (2.03 Å). The methods disagree on the spin of MnCp(CO)(NCMe): the singlet is lower in B2GP-PLYP-D3(BJ), by up to 0.51 eV. The relaxed MnCp(CO)(NCMe) is taken as the triplet in every method. In the reference determinant of B2GP-PLYP-D3(BJ), MnCp(CO)(NCMe) is a mixture of spins (⟨S²⟩ is 2.78, against 2.00 for a pure triplet), which makes B2GP-PLYP-D3(BJ) less sure. Its own record has more doubts.", "ωB97M-V": 0.08, "PBE0-D3(BJ)": 0.08, "r²SCAN-D4": 0.34, "B2GP-PLYP-D3(BJ)": 0.35}, {"member": "e⁻ + MnCp(CO)(OH2) → MnCp(CO)⁻ + H2O (L = OH2, aqua)", "note": "The methods disagree on the spin of MnCp(CO)(OH2): the triplet is lower in r²SCAN-D4, by up to 0.25 eV. The relaxed MnCp(CO)(OH2) is taken as the quintet in every method. In the reference determinant of B2GP-PLYP-D3(BJ), MnCp(CO)(OH2) is a mixture of spins (⟨S²⟩ is 6.77, against 6.00 for a pure quintet), which makes B2GP-PLYP-D3(BJ) less sure. Its own record has more doubts.", "ωB97M-V": -0.2, "PBE0-D3(BJ)": -0.36, "r²SCAN-D4": -0.64, "B2GP-PLYP-D3(BJ)": -0.17}, {"member": "e⁻ + MnCp(CO)(SMe2) → MnCp(CO)⁻ + Me2S (L = SMe2, dimethyl sulfide)", "note": "In the reference determinant of B2GP-PLYP-D3(BJ), MnCp(CO)(SMe2) is a mixture of spins (⟨S²⟩ is 2.57, against 2.00 for a pure triplet), which makes B2GP-PLYP-D3(BJ) less sure. In ωB97M-V, MnCp(CO)⁻ is a mixture of spins (⟨S²⟩ is 4.41, against 3.75 for a pure quartet), and no energy is corrected for that.", "ωB97M-V": 0.16, "PBE0-D3(BJ)": 0.05, "r²SCAN-D4": 0.21, "B2GP-PLYP-D3(BJ)": 0.32}], "agreement": {"margin": 0.05, "all methods": {"on_each_member's_sign": {"agree": 5, "disagree": 0, "too_close_to_tell": 4}, "on_each_pair's_order": {"agree": 26, "disagree": 4, "too_close_to_tell": 6}}, "PBE0-D3(BJ) against ωB97M-V": {"on_each_member's_sign": {"agree": 6, "disagree": 0, "too_close_to_tell": 3}, "on_each_pair's_order": {"agree": 30, "disagree": 0, "too_close_to_tell": 6}, "mean_difference": -0.0733, "mean_absolute_difference_as_percent_of_the_mean_size": 29.5, "mean_absolute_difference_in_changes_between_members_as_percent_of_their_mean_size": 23.8}, "r²SCAN-D4 against ωB97M-V": {"on_each_member's_sign": {"agree": 8, "disagree": 0, "too_close_to_tell": 1}, "on_each_pair's_order": {"agree": 29, "disagree": 2, "too_close_to_tell": 5}, "mean_difference": 0.0867, "mean_absolute_difference_as_percent_of_the_mean_size": 82.1, "mean_absolute_difference_in_changes_between_members_as_percent_of_their_mean_size": 70.9}, "B2GP-PLYP-D3(BJ) against ωB97M-V": {"on_each_member's_sign": {"agree": 7, "disagree": 0, "too_close_to_tell": 2}, "on_each_pair's_order": {"agree": 26, "disagree": 3, "too_close_to_tell": 7}, "mean_difference": 0.266, "mean_absolute_difference_as_percent_of_the_mean_size": 109.4, "mean_absolute_difference_in_changes_between_members_as_percent_of_their_mean_size": 72.6}}}, {"quantity": "the threshold at 0 K of dissociative attachment, with the electron on what is lost, in eV", "methods_and_checks": ["A threshold is the least energy that an electron has to bring for the parts at rest, with no barrier or resonance calculated, and a negative one means that the step gives out energy. Single points in PySCF, in a triple-zeta basis with diffuse functions (quadruple zeta for CCSD(T)), on ωB97X-D3(BJ) structures, with a shared spin–orbit shift and, unless the value is vertical, zero-point energy. A member may never have been made. Each ion has the lowest form that any start reached. Other isomers weren't searched for, and may lie lower. Thresholds of attachment aren't checked against measurements."], "members": [{"member": "e⁻ + MnCp(CO)(CNMe) → MnCp(CO) + CNMe⁻ (as loosely held pieces) (L = CNMe, methyl isocyanide)", "note": "CNMe⁻ has 1 stretched or broken N–C bond (3.40 Å). Without the long bond, its pieces are CN (Hirshfeld charge -0.92) and CH3 (Hirshfeld charge -0.08). So this value isn't comparable with an intact ion's. The methods disagree on the spin of MnCp(CO)(CNMe): the singlet is lower in B2GP-PLYP-D3(BJ), by up to 0.10 eV. The relaxed MnCp(CO)(CNMe) is taken as the triplet in every method. In the reference determinant of B2GP-PLYP-D3(BJ), MnCp(CO)(CNMe) is a mixture of spins (⟨S²⟩ is 2.58, against 2.00 for a pure triplet), which makes B2GP-PLYP-D3(BJ) less sure. Its own record has more doubts.", "ωB97M-V": 1.27, "PBE0-D3(BJ)": 1.46, "r²SCAN-D4": 1.75, "B2GP-PLYP-D3(BJ)": 1.47}, {"member": "e⁻ + MnCp(CO)(PF3) → MnCp(CO) + PF3⁻ (L = PF3, trifluorophosphine)", "note": "The methods disagree on the spin of MnCp(CO)(PF3): the singlet is lower in B2GP-PLYP-D3(BJ), by up to 0.20 eV. The relaxed MnCp(CO)(PF3) is taken as the triplet in every method. In the reference determinant of B2GP-PLYP-D3(BJ), MnCp(CO)(PF3) is a mixture of spins (⟨S²⟩ is 2.24, against 2.00 for a pure triplet), which makes B2GP-PLYP-D3(BJ) less sure. Its own record has more doubts.", "ωB97M-V": 1.21, "PBE0-D3(BJ)": 1.07, "r²SCAN-D4": 1.55, "B2GP-PLYP-D3(BJ)": 1.92}], "agreement": {"margin": 0.05, "all methods": {"on_each_member's_sign": {"agree": 2, "disagree": 0}, "on_each_pair's_order": {"agree": 0, "disagree": 1}}, "PBE0-D3(BJ) against ωB97M-V": {"on_each_member's_sign": {"agree": 2, "disagree": 0}, "on_each_pair's_order": {"agree": 1, "disagree": 0}, "mean_difference": 0.025, "mean_absolute_difference_as_percent_of_the_mean_size": 13.3, "mean_absolute_difference_in_changes_between_members_as_percent_of_their_mean_size": 550.0}, "r²SCAN-D4 against ωB97M-V": {"on_each_member's_sign": {"agree": 2, "disagree": 0}, "on_each_pair's_order": {"agree": 1, "disagree": 0}, "mean_difference": 0.41, "mean_absolute_difference_as_percent_of_the_mean_size": 33.1, "mean_absolute_difference_in_changes_between_members_as_percent_of_their_mean_size": 233.3}, "B2GP-PLYP-D3(BJ) against ωB97M-V": {"on_each_member's_sign": {"agree": 2, "disagree": 0}, "on_each_pair's_order": {"agree": 0, "disagree": 1}, "mean_difference": 0.455, "mean_absolute_difference_as_percent_of_the_mean_size": 36.7, "mean_absolute_difference_in_changes_between_members_as_percent_of_their_mean_size": 850.0}}}]}